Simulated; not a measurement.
{"material": "amorphous Pr₀.₉Sr₀.₁O₁.₄₅ on GaN", "family": "amorphous insulators on GaN and silicon carbide", "design": {"channel": "GaN", "host": "Pr", "guest": "Sr", "share": 0.1, "nitrogen": 0}, "what": "one periodic stack of partly crystallised Pr₀.₉Sr₀.₁O₁.₄₅ and GaN(0001), with two interfaces", "formula": "Ga120Pr36Sr4H18N120O67", "method": "Quenched from the melt with the learned potential PET-MAD, and partly relaxed in r²SCAN (our DFT code) with the channel's inner planes held. The barriers use this stack's line-up, HSE06 edges for the channel, and dielectric-dependent PBE0 edges for the vibrating glass. The channel is two mirrored halves, whose backs are capped with hydrogen and face each other across a gap.", "check_against_measurements": {"summary": "Barriers for holes were compared with 18 photoemission values from three groups, mostly of simple oxides on GaN. A change of insulator within one group's values was 0.63 eV off, against 1.03 eV for predicting no change, but among the metal oxides alone it was hardly better than predicting no change. Barriers for electrons failed the same check (1.6 eV off, no better than no change), and oxynitrides, the interface's own dipole and the other properties are unchecked.", "properties": {"barrier for holes": {"bar": "missed, with an error in a change of 0.63 eV, where 0.5 was allowed and predicting no change gives 1.03", "least_change_taken_as_resolved": "0.65 eV"}}, "failed": {"barrier for electrons": "an error in a change of 1.63 eV, against a bar of 0.50 and 1.60 for predicting no change"}}, "known_limit": "Against 12 measured cases on GaN and SiC, ten of this method's conduction edges were within about 0.8 eV, as often high as low. MgO's was about 3 eV too low, and that of an oxide of Al and Ti 1.5 eV too high. So a change in the barrier for electrons between insulators was no better than predicting none. Where our DFT code holds a lanthanide's 4f shell in the core, it uses pslibrary's PAW files with an added f projector. That projector was set by agreement with VASP, so a repeat in VASP isn't wholly independent.", "caveats": ["The learned potential treated Pr as La. DFT has Pr with its 4f shell in the core, so the edges leave out any 4f levels.", "By our own rule, a cell is partly crystallised if its cations' strongest Bragg peak is over half a perfect crystal's. Glassy ones have 0.15 to 0.4 of it, and some lie between.", "The hybrid's gaps of these glasses can miss those of real films by about 2 eV either way. Silica's is 9.9 eV against a measured 8.9 (Afanas'ev and Stesmans, 2000), and MgO's barriers on GaN are 2.3 eV for holes and 0.1 for electrons, against a measured 1.2 and 2.8 (Supardan and colleagues, 2019)."], "caution": "Some of these results are doubtful; see the notes after them.", "quench_ps": 13.8, "partly_crystallised": true, "strongest_bragg_peak_of_the_cations": 0.683, "barriers_ev": {"electrons": 1.583, "holes": 0.163}, "r2scan_gap_at_one_k_point_ev": 1.972, "largest_force_left_ev_angstrom": 0.234, "structure_from_learned_potential": {"lattice_angstrom": [[9.567, 5.524, 0.0], [-9.567, 5.524, 0.0], [0.0, 0.0, 49.261]], "sites_fractional": [["Ga", 0.0171, 0.4963, 0.5682], ["Ga", 0.1581, 0.8239, 0.5706], ["Ga", 0.9921, 0.9875, 0.5676], ["Ga", 0.1643, 0.3323, 0.5604], ["Ga", 0.332, 0.6663, 0.5609], ["Ga", 0.3331, 0.165, 0.5714], ["Ga", 0.4966, 0.4992, 0.5721], ["Ga", 0.6659, 0.8299, 0.5713], ["Ga", 0.4923, 0.9922, 0.5715], ["Ga", 0.6762, 0.3284, 0.5706], ["Ga", 0.8296, 0.6575, 0.5729], ["Ga", 0.8379, 0.1599, 0.57], ["N", 0.168, 0.6679, 0.554], ["N", 0.3267, 0.996, 0.5577], ["N", 0.1653, 0.1638, 0.557], ["N", 0.3336, 0.4985, 0.5551], ["N", 0.5008, 0.8315, 0.5563], ["N", 0.5038, 0.3326, 0.559], ["N", 0.664, 0.6606, 0.5581], ["N", 0.8294, 0.9929, 0.5556], ["N", 0.6656, 0.1569, 0.5577], ["N", 0.8434, 0.4975, 0.5582], ["N", 0.9933, 0.8218, 0.5563], ["N", 0.9959, 0.3258, 0.5537], ["Ga", 0.1649, 0.6675, 0.515], ["Ga", 0.3325, 0.9991, 0.5177], ["Ga", 0.1667, 0.1634, 0.516], ["Ga", 0.336, 0.5004, 0.5146], ["Ga", 0.5034, 0.8364, 0.5162], ["Ga", 0.501, 0.3333, 0.5181], ["Ga", 0.6674, 0.6665, 0.518], ["Ga", 0.8324, 0.9992, 0.5166], ["Ga", 0.6664, 0.1654, 0.5176], ["Ga", 0.8342, 0.5005, 0.5178], ["Ga", 0.9985, 0.8304, 0.517], ["Ga", 0.9967, 0.3322, 0.5147], ["N", 0.0, 0.5, 0.5039], ["N", 0.1667, 0.8333, 0.5039], ["N", 0.0, 0.0, 0.5039], ["N", 0.1667, 0.3333, 0.5039], ["N", 0.3333, 0.6667, 0.5039], ["N", 0.3333, 0.1667, 0.5039], ["N", 0.5, 0.5, 0.5039], ["N", 0.6667, 0.8333, 0.5039], ["N", 0.5, 0.0, 0.5039], ["N", 0.6667, 0.3333, 0.5039], ["N", 0.8333, 0.6667, 0.5039], ["N", 0.8333, 0.1667, 0.5039], ["Ga", 0.0, 0.5, 0.4641], ["Ga", 0.1667, 0.8333, 0.4641], ["Ga", 0.0, 0.0, 0.4641], ["Ga", 0.1667, 0.3333, 0.4641], ["Ga", 0.3333, 0.6667, 0.4641], ["Ga", 0.3333, 0.1667, 0.4641], ["Ga", 0.5, 0.5, 0.4641], ["Ga", 0.6667, 0.8333, 0.4641], ["Ga", 0.5, 0.0, 0.4641], ["Ga", 0.6667, 0.3333, 0.4641], ["Ga", 0.8333, 0.6667, 0.4641], ["Ga", 0.8333, 0.1667, 0.4641], ["N", 0.1667, 0.6667, 0.4511], ["N", 0.3333, 1.0, 0.4511], ["N", 0.1667, 0.1667, 0.4511], ["N", 0.3333, 0.5, 0.4511], ["N", 0.5, 0.8333, 0.4511], ["N", 0.5, 0.3333, 0.4511], ["N", 0.6667, 0.6667, 0.4511], ["N", 0.8333, 1.0, 0.4511], ["N", 0.6667, 0.1667, 0.4511], ["N", 0.8333, 0.5, 0.4511], ["N", 0.0, 0.8333, 0.4511], ["N", 1.0, 0.3333, 0.4511], ["Ga", 0.1667, 0.6667, 0.4114], ["Ga", 0.3333, 1.0, 0.4114], ["Ga", 0.1667, 0.1667, 0.4114], ["Ga", 0.3333, 0.5, 0.4114], ["Ga", 0.5, 0.8333, 0.4114], ["Ga", 0.5, 0.3333, 0.4114], ["Ga", 0.6667, 0.6667, 0.4114], ["Ga", 0.8333, 1.0, 0.4114], ["Ga", 0.6667, 0.1667, 0.4114], ["Ga", 0.8333, 0.5, 0.4114], ["Ga", 0.0, 0.8333, 0.4114], ["Ga", 1.0, 0.3333, 0.4114], ["N", 0.0, 0.5, 0.3984], ["N", 0.1667, 0.8333, 0.3984], ["N", 0.0, 0.0, 0.3984], ["N", 0.1667, 0.3333, 0.3984], ["N", 0.3333, 0.6667, 0.3984], ["N", 0.3333, 0.1667, 0.3984], ["N", 0.5, 0.5, 0.3984], ["N", 0.6667, 0.8333, 0.3984], ["N", 0.5, 0.0, 0.3984], ["N", 0.6667, 0.3333, 0.3984], ["N", 0.8333, 0.6667, 0.3984], ["N", 0.8333, 0.1667, 0.3984], ["Ga", 0.0, 0.5, 0.3587], ["Ga", 0.1667, 0.8333, 0.3587], ["Ga", 0.0, 0.0, 0.3587], ["Ga", 0.1667, 0.3333, 0.3587], ["Ga", 0.3333, 0.6667, 0.3587], ["Ga", 0.3333, 0.1667, 0.3587], ["Ga", 0.5, 0.5, 0.3587], ["Ga", 0.6667, 0.8333, 0.3587], ["Ga", 0.5, 0.0, 0.3587], ["Ga", 0.6667, 0.3333, 0.3587], ["Ga", 0.8333, 0.6667, 0.3587], ["Ga", 0.8333, 0.1667, 0.3587], ["N", 0.1667, 0.6667, 0.3457], ["N", 0.3333, 1.0, 0.3457], ["N", 0.1667, 0.1667, 0.3457], ["N", 0.3333, 0.5, 0.3457], ["N", 0.5, 0.8333, 0.3457], ["N", 0.5, 0.3333, 0.3457], ["N", 0.6667, 0.6667, 0.3457], ["N", 0.8333, 1.0, 0.3457], ["N", 0.6667, 0.1667, 0.3457], ["N", 0.8333, 0.5, 0.3457], ["N", 0.0, 0.8333, 0.3457], ["N", 1.0, 0.3333, 0.3457], ["H", 0.3333, 1.0, 0.325], ["H", 0.1667, 0.1667, 0.325], ["H", 0.3333, 0.5, 0.325], ["H", 0.5, 0.8333, 0.325], ["H", 0.6667, 0.6667, 0.325], ["H", 0.6667, 0.1667, 0.325], ["H", 0.8333, 0.5, 0.325], ["H", 0.0, 0.8333, 0.325], ["H", 1.0, 0.3333, 0.325], ["Ga", 0.9989, 0.5038, 0.9958], ["Ga", 0.1697, 0.8332, 0.9984], ["Ga", 0.0072, 0.0153, 0.0006], ["Ga", 0.1632, 0.333, 0.0058], ["Ga", 0.3397, 0.6732, 0.9974], ["Ga", 0.339, 0.1717, 0.9993], ["Ga", 0.5041, 0.5036, 0.9961], ["Ga", 0.6739, 0.8561, 0.002], ["Ga", 0.5, 0.9989, 0.0092], ["Ga", 0.6696, 0.3316, 0.0006], ["Ga", 0.8332, 0.6778, 0.9978], ["Ga", 0.8162, 0.1446, 0.0002], ["N", 0.1684, 0.6646, 0.0115], ["N", 0.333, 0.0017, 0.0133], ["N", 0.1764, 0.174, 0.0144], ["N", 0.3341, 0.502, 0.0109], ["N", 0.4987, 0.832, 0.0152], ["N", 0.5055, 0.3397, 0.0121], ["N", 0.6644, 0.6767, 0.011], ["N", 0.8431, 0.0035, 0.0166], ["N", 0.6673, 0.1663, 0.0154], ["N", 0.8349, 0.5073, 0.0112], ["N", 0.005, 0.8415, 0.0112], ["N", 0.9893, 0.3273, 0.0095], ["Ga", 0.1669, 0.6662, 0.0516], ["Ga", 0.3306, 0.9999, 0.0536], ["Ga", 0.1677, 0.1661, 0.0539], ["Ga", 0.336, 0.5022, 0.0523], ["Ga", 0.4995, 0.8307, 0.0545], ["Ga", 0.5008, 0.3347, 0.0521], ["Ga", 0.6667, 0.6674, 0.0517], ["Ga", 0.8348, 0.0002, 0.0547], ["Ga", 0.6686, 0.1687, 0.0547], ["Ga", 0.8343, 0.5021, 0.0517], ["Ga", 0.0002, 0.8339, 0.0518], ["Ga", 0.9971, 0.3332, 0.0524], ["N", 0.0, 0.5, 0.0657], ["N", 0.1667, 0.8333, 0.0657], ["N", 0.0, 0.0, 0.0657], ["N", 0.1667, 0.3333, 0.0657], ["N", 0.3333, 0.6667, 0.0657], ["N", 0.3333, 0.1667, 0.0657], ["N", 0.5, 0.5, 0.0657], ["N", 0.6667, 0.8333, 0.0657], ["N", 0.5, 0.0, 0.0657], ["N", 0.6667, 0.3333, 0.0657], ["N", 0.8333, 0.6667, 0.0657], ["N", 0.8333, 0.1667, 0.0657], ["Ga", 0.0, 0.5, 0.1054], ["Ga", 0.1667, 0.8333, 0.1054], ["Ga", 0.0, 0.0, 0.1054], ["Ga", 0.1667, 0.3333, 0.1054], ["Ga", 0.3333, 0.6667, 0.1054], ["Ga", 0.3333, 0.1667, 0.1054], ["Ga", 0.5, 0.5, 0.1054], ["Ga", 0.6667, 0.8333, 0.1054], ["Ga", 0.5, 0.0, 0.1054], ["Ga", 0.6667, 0.3333, 0.1054], ["Ga", 0.8333, 0.6667, 0.1054], ["Ga", 0.8333, 0.1667, 0.1054], ["N", 0.1667, 0.6667, 0.1184], ["N", 0.3333, 1.0, 0.1184], ["N", 0.1667, 0.1667, 0.1184], ["N", 0.3333, 0.5, 0.1184], ["N", 0.5, 0.8333, 0.1184], ["N", 0.5, 0.3333, 0.1184], ["N", 0.6667, 0.6667, 0.1184], ["N", 0.8333, 1.0, 0.1184], ["N", 0.6667, 0.1667, 0.1184], ["N", 0.8333, 0.5, 0.1184], ["N", 0.0, 0.8333, 0.1184], ["N", 1.0, 0.3333, 0.1184], ["Ga", 0.1667, 0.6667, 0.1582], ["Ga", 0.3333, 1.0, 0.1582], ["Ga", 0.1667, 0.1667, 0.1582], ["Ga", 0.3333, 0.5, 0.1582], ["Ga", 0.5, 0.8333, 0.1582], ["Ga", 0.5, 0.3333, 0.1582], ["Ga", 0.6667, 0.6667, 0.1582], ["Ga", 0.8333, 1.0, 0.1582], ["Ga", 0.6667, 0.1667, 0.1582], ["Ga", 0.8333, 0.5, 0.1582], ["Ga", 0.0, 0.8333, 0.1582], ["Ga", 1.0, 0.3333, 0.1582], ["N", 0.0, 0.5, 0.1712], ["N", 0.1667, 0.8333, 0.1712], ["N", 0.0, 0.0, 0.1712], ["N", 0.1667, 0.3333, 0.1712], ["N", 0.3333, 0.6667, 0.1712], ["N", 0.3333, 0.1667, 0.1712], ["N", 0.5, 0.5, 0.1712], ["N", 0.6667, 0.8333, 0.1712], ["N", 0.5, 0.0, 0.1712], ["N", 0.6667, 0.3333, 0.1712], ["N", 0.8333, 0.6667, 0.1712], ["N", 0.8333, 0.1667, 0.1712], ["Ga", 0.0, 0.5, 0.2109], ["Ga", 0.1667, 0.8333, 0.2109], ["Ga", 0.0, 0.0, 0.2109], ["Ga", 0.1667, 0.3333, 0.2109], ["Ga", 0.3333, 0.6667, 0.2109], ["Ga", 0.3333, 0.1667, 0.2109], ["Ga", 0.5, 0.5, 0.2109], ["Ga", 0.6667, 0.8333, 0.2109], ["Ga", 0.5, 0.0, 0.2109], ["Ga", 0.6667, 0.3333, 0.2109], ["Ga", 0.8333, 0.6667, 0.2109], ["Ga", 0.8333, 0.1667, 0.2109], ["N", 0.1667, 0.6667, 0.2239], ["N", 0.3333, 1.0, 0.2239], ["N", 0.1667, 0.1667, 0.2239], ["N", 0.3333, 0.5, 0.2239], ["N", 0.5, 0.8333, 0.2239], ["N", 0.5, 0.3333, 0.2239], ["N", 0.6667, 0.6667, 0.2239], ["N", 0.8333, 1.0, 0.2239], ["N", 0.6667, 0.1667, 0.2239], ["N", 0.8333, 0.5, 0.2239], ["N", 0.0, 0.8333, 0.2239], ["N", 1.0, 0.3333, 0.2239], ["H", 0.3333, 1.0, 0.2446], ["H", 0.1667, 0.1667, 0.2446], ["H", 0.3333, 0.5, 0.2446], ["H", 0.5, 0.8333, 0.2446], ["H", 0.6667, 0.6667, 0.2446], ["H", 0.6667, 0.1667, 0.2446], ["H", 0.8333, 0.5, 0.2446], ["H", 0.0, 0.8333, 0.2446], ["H", 1.0, 0.3333, 0.2446], ["O", 0.4383, 0.6225, 0.8041], ["Pr", 0.1068, 0.1948, 0.6247], ["O", 0.3046, 0.375, 0.769], ["Pr", 0.0292, 0.9059, 0.9396], ["O", 0.7031, 0.3254, 0.6076], ["O", 0.0206, 0.6279, 0.8073], ["O", 0.7635, 0.333, 0.8311], ["Pr", 0.3183, 0.3538, 0.8171], ["O", 0.6628, 0.8391, 0.608], ["Sr", 0.8749, 0.1266, 0.9333], ["O", 0.5735, 0.4036, 0.6766], ["O", 0.253, 0.6848, 0.7654], ["O", 0.5245, 0.9615, 0.7097], ["O", 0.7541, 0.9751, 0.6602], ["Pr", 0.827, 0.8372, 0.6347], ["O", 0.4756, 0.1151, 0.8611], ["O", 0.6927, 0.0884, 0.7919], ["O", 0.6669, 0.0913, 0.9121], ["Pr", 0.6436, 0.8647, 0.8074], ["Sr", 0.3787, 0.4283, 0.6956], ["O", 0.8231, 0.895, 0.9181], ["O", 0.7604, 0.9925, 0.8462], ["O", 0.8273, 0.4556, 0.8953], ["Pr", 0.0865, 0.2118, 0.755], ["O", 0.7618, 0.6023, 0.8539], ["O", 0.1592, 0.43, 0.8322], ["Pr", 0.3191, 0.5357, 0.8764], ["O", 0.4447, 0.4883, 0.6082], ["Sr", 0.4566, 0.2878, 0.7582], ["Pr", 0.6061, 0.7431, 0.9387], ["O", 0.3985, 0.381, 0.8635], ["O", 0.2098, 0.3796, 0.6562], ["O", 0.314, 0.0864, 0.7948], ["O", 0.8239, 0.6967, 0.9605], ["O", 0.6412, 0.2699, 0.7299], ["O", 0.8382, 0.7834, 0.6998], ["Pr", 0.2525, 0.7157, 0.7], ["Pr", 0.7213, 0.1157, 0.7459], ["Pr", 0.5232, 0.1301, 0.8153], ["O", 0.0599, 0.8817, 0.8485], ["O", 0.1313, 0.7768, 0.6067], ["Pr", 0.4103, 0.6081, 0.7566], ["O", 0.9157, 0.1601, 0.7183], ["Pr", 0.6072, 0.362, 0.8717], ["O", 0.9925, 0.5491, 0.7113], ["O", 0.5326, 0.3014, 0.9166], ["O", 0.8152, 0.7863, 0.7982], ["Pr", 0.0786, 0.9461, 0.8026], ["Pr", 0.9827, 0.6225, 0.8664], ["O", 0.9485, 0.3073, 0.7719], ["Pr", 0.7484, 0.5072, 0.71], ["Pr", 0.3314, 0.3092, 0.9302], ["O", 0.5108, 0.5096, 0.9585], ["Pr", 0.2418, 0.9762, 0.8799], ["O", 0.3421, 0.1631, 0.9627], ["O", 0.0259, 0.9686, 0.7508], ["O", 0.0538, 0.7628, 0.9053], ["O", 0.39, 0.7156, 0.9614], ["Pr", 0.5419, 0.3595, 0.6311], ["O", 0.1783, 0.0909, 0.9091], ["O", 0.4619, 0.8886, 0.827], ["Pr", 0.0183, 0.539, 0.7603], ["O", 0.1039, 0.4945, 0.6013], ["Pr", 0.0806, 0.9817, 0.701], ["O", 0.231, 0.456, 0.9165], ["Pr", 0.2686, 0.9639, 0.6342], ["O", 0.539, 0.3636, 0.8045], ["O", 0.1859, 0.8394, 0.9616], ["O", 0.9921, 0.9747, 0.6043], ["Sr", 0.833, 0.8432, 0.8698], ["O", 0.4914, 0.139, 0.6511], ["Pr", 0.5022, 0.0945, 0.9403], ["O", 0.0146, 0.0797, 0.9658], ["O", 0.2408, 0.9151, 0.6852], ["O", 0.5698, 0.5533, 0.7306], ["O", 0.5319, 0.7287, 0.8949], ["O", 0.4665, 0.9695, 0.6081], ["Pr", 0.6883, 0.1085, 0.6327], ["O", 0.9995, 0.5148, 0.9585], ["Pr", 0.7827, 0.4817, 0.9385], ["Pr", 0.2551, 0.6769, 0.8173], ["O", 0.2923, 0.1874, 0.715], ["O", 0.854, 0.3395, 0.6578], ["O", 0.3142, 0.1715, 0.609], ["O", 0.0707, 0.1547, 0.8026], ["O", 0.646, 0.8565, 0.7525], ["Pr", 0.205, 0.6838, 0.9318], ["O", 0.8882, 0.1751, 0.6058], ["O", 0.8214, 0.5693, 0.7575], ["O", 0.2177, 0.4888, 0.7194], ["O", 0.6855, 0.2866, 0.9653], ["O", 0.8081, 0.632, 0.6107], ["Pr", 0.9144, 0.2466, 0.82], ["O", 0.2219, 0.6833, 0.8661], ["O", 0.156, 0.6155, 0.6588], ["O", 0.702, 0.9927, 0.9725], ["Pr", 0.8013, 0.7712, 0.7508], ["Pr", 0.6435, 0.8487, 0.6966], ["Pr", 0.9546, 0.5315, 0.6287], ["O", 0.4362, 0.6803, 0.6761], ["Pr", 0.4659, 0.133, 0.6966], ["O", 0.082, 0.0307, 0.6552], ["Pr", 0.7681, 0.5435, 0.8087], ["Pr", 0.0164, 0.3631, 0.6892], ["O", 0.3698, 0.9119, 0.9098], ["Pr", 0.327, 0.5955, 0.6346], ["Pr", 0.5552, 0.9475, 0.8771]]}, "structure_after_r2scan": {"lattice_angstrom": [[9.567, 5.524, 0.0], [-9.567, 5.524, 0.0], [0.0, 0.0, 49.261]], "sites_fractional": [["Ga", 0.0159, 0.4967, 0.5685], ["Ga", 0.1574, 0.8237, 0.5714], ["Ga", 0.9908, 0.9872, 0.5683], ["Ga", 0.1636, 0.3338, 0.5614], ["Ga", 0.3313, 0.6672, 0.5622], ["Ga", 0.3306, 0.1648, 0.572], ["Ga", 0.4933, 0.4995, 0.5734], ["Ga", 0.6657, 0.8313, 0.5717], ["Ga", 0.4909, 0.993, 0.5722], ["Ga", 0.6739, 0.3284, 0.571], ["Ga", 0.8282, 0.6588, 0.5739], ["Ga", 0.8368, 0.1599, 0.5708], ["N", 0.1673, 0.6677, 0.5543], ["N", 0.3253, 0.9965, 0.5579], ["N", 0.164, 0.1644, 0.5572], ["N", 0.3328, 0.4997, 0.5553], ["N", 0.4998, 0.8322, 0.5566], ["N", 0.5015, 0.3329, 0.5593], ["N", 0.6624, 0.6601, 0.5586], ["N", 0.8295, 0.9941, 0.5557], ["N", 0.6651, 0.1577, 0.5579], ["N", 0.8422, 0.4984, 0.5586], ["N", 0.9925, 0.8216, 0.5566], ["N", 0.995, 0.3261, 0.554], ["Ga", 0.1652, 0.6677, 0.5154], ["Ga", 0.3322, 0.9992, 0.5181], ["Ga", 0.1665, 0.1637, 0.5165], ["Ga", 0.3359, 0.5007, 0.5152], ["Ga", 0.5031, 0.8364, 0.5167], ["Ga", 0.5007, 0.3336, 0.5186], ["Ga", 0.6671, 0.6661, 0.5186], ["Ga", 0.8324, 0.9994, 0.517], ["Ga", 0.6664, 0.1653, 0.5181], ["Ga", 0.8342, 0.5009, 0.5182], ["Ga", 0.9984, 0.8302, 0.5175], ["Ga", 0.9967, 0.332, 0.5152], ["N", 0.0, 0.5, 0.5039], ["N", 0.1667, 0.8333, 0.5039], ["N", 0.0, 0.0, 0.5039], ["N", 0.1667, 0.3333, 0.5039], ["N", 0.3333, 0.6667, 0.5039], ["N", 0.3333, 0.1667, 0.5039], ["N", 0.5, 0.5, 0.5039], ["N", 0.6667, 0.8333, 0.5039], ["N", 0.5, 0.0, 0.5039], ["N", 0.6667, 0.3333, 0.5039], ["N", 0.8333, 0.6667, 0.5039], ["N", 0.8333, 0.1667, 0.5039], ["Ga", 0.0, 0.5, 0.4641], ["Ga", 0.1667, 0.8333, 0.4641], ["Ga", 0.0, 0.0, 0.4641], ["Ga", 0.1667, 0.3333, 0.4641], ["Ga", 0.3333, 0.6667, 0.4641], ["Ga", 0.3333, 0.1667, 0.4641], ["Ga", 0.5, 0.5, 0.4641], ["Ga", 0.6667, 0.8333, 0.4641], ["Ga", 0.5, 0.0, 0.4641], ["Ga", 0.6667, 0.3333, 0.4641], ["Ga", 0.8333, 0.6667, 0.4641], ["Ga", 0.8333, 0.1667, 0.4641], ["N", 0.1667, 0.6667, 0.4511], ["N", 0.3333, 1.0, 0.4511], ["N", 0.1667, 0.1667, 0.4511], ["N", 0.3333, 0.5, 0.4511], ["N", 0.5, 0.8333, 0.4511], ["N", 0.5, 0.3333, 0.4511], ["N", 0.6667, 0.6667, 0.4511], ["N", 0.8333, 1.0, 0.4511], ["N", 0.6667, 0.1667, 0.4511], ["N", 0.8333, 0.5, 0.4511], ["N", 0.0, 0.8333, 0.4511], ["N", 1.0, 0.3333, 0.4511], ["Ga", 0.1667, 0.6667, 0.4114], ["Ga", 0.3333, 1.0, 0.4114], ["Ga", 0.1667, 0.1667, 0.4114], ["Ga", 0.3333, 0.5, 0.4114], ["Ga", 0.5, 0.8333, 0.4114], ["Ga", 0.5, 0.3333, 0.4114], ["Ga", 0.6667, 0.6667, 0.4114], ["Ga", 0.8333, 1.0, 0.4114], ["Ga", 0.6667, 0.1667, 0.4114], ["Ga", 0.8333, 0.5, 0.4114], ["Ga", 0.0, 0.8333, 0.4114], ["Ga", 1.0, 0.3333, 0.4114], ["N", 0.0, 0.5, 0.3984], ["N", 0.1667, 0.8333, 0.3984], ["N", 0.0, 0.0, 0.3984], ["N", 0.1667, 0.3333, 0.3984], ["N", 0.3333, 0.6667, 0.3984], ["N", 0.3333, 0.1667, 0.3984], ["N", 0.5, 0.5, 0.3984], ["N", 0.6667, 0.8333, 0.3984], ["N", 0.5, 0.0, 0.3984], ["N", 0.6667, 0.3333, 0.3984], ["N", 0.8333, 0.6667, 0.3984], ["N", 0.8333, 0.1667, 0.3984], ["Ga", 0.0, 0.5, 0.3587], ["Ga", 0.1667, 0.8333, 0.3587], ["Ga", 0.0, 0.0, 0.3587], ["Ga", 0.1667, 0.3333, 0.3587], ["Ga", 0.3333, 0.6667, 0.3587], ["Ga", 0.3333, 0.1667, 0.3587], ["Ga", 0.5, 0.5, 0.3587], ["Ga", 0.6667, 0.8333, 0.3587], ["Ga", 0.5, 0.0, 0.3587], ["Ga", 0.6667, 0.3333, 0.3587], ["Ga", 0.8333, 0.6667, 0.3587], ["Ga", 0.8333, 0.1667, 0.3587], ["N", 0.1667, 0.6667, 0.3457], ["N", 0.3333, 1.0, 0.3457], ["N", 0.1667, 0.1667, 0.3457], ["N", 0.3333, 0.5, 0.3457], ["N", 0.5, 0.8333, 0.3457], ["N", 0.5, 0.3333, 0.3457], ["N", 0.6667, 0.6667, 0.3457], ["N", 0.8333, 1.0, 0.3457], ["N", 0.6667, 0.1667, 0.3457], ["N", 0.8333, 0.5, 0.3457], ["N", 0.0, 0.8333, 0.3457], ["N", 1.0, 0.3333, 0.3457], ["H", 0.3333, 1.0, 0.325], ["H", 0.1667, 0.1667, 0.325], ["H", 0.3333, 0.5, 0.325], ["H", 0.5, 0.8333, 0.325], ["H", 0.6667, 0.6667, 0.325], ["H", 0.6667, 0.1667, 0.325], ["H", 0.8333, 0.5, 0.325], ["H", 0.0, 0.8333, 0.325], ["H", 1.0, 0.3333, 0.325], ["Ga", 0.9984, 0.504, 0.9955], ["Ga", 0.1715, 0.8377, 0.9975], ["Ga", 0.0052, 0.0128, 0.9999], ["Ga", 0.1646, 0.3313, 0.0052], ["Ga", 0.3365, 0.6734, 0.9979], ["Ga", 0.3406, 0.1734, 0.9987], ["Ga", 0.5031, 0.5048, 0.9954], ["Ga", 0.6701, 0.852, 0.0022], ["Ga", 0.5148, 0.9994, 0.0031], ["Ga", 0.6668, 0.3304, 0.0], ["Ga", 0.8357, 0.6752, 0.9977], ["Ga", 0.8182, 0.1501, 0.002], ["N", 0.1661, 0.6666, 0.0114], ["N", 0.3437, 0.0039, 0.0112], ["N", 0.1748, 0.1711, 0.0143], ["N", 0.3333, 0.5023, 0.0111], ["N", 0.4967, 0.829, 0.0156], ["N", 0.5051, 0.3423, 0.0122], ["N", 0.6664, 0.6755, 0.0108], ["N", 0.8408, 0.002, 0.0162], ["N", 0.6682, 0.1704, 0.016], ["N", 0.834, 0.5044, 0.0114], ["N", 0.0054, 0.8417, 0.0116], ["N", 0.9929, 0.3294, 0.0102], ["Ga", 0.1665, 0.6667, 0.0512], ["Ga", 0.334, 0.0003, 0.0518], ["Ga", 0.1677, 0.1658, 0.0534], ["Ga", 0.3358, 0.5024, 0.052], ["Ga", 0.4991, 0.8322, 0.0541], ["Ga", 0.5009, 0.3352, 0.0517], ["Ga", 0.6667, 0.6674, 0.0513], ["Ga", 0.8346, 0.9998, 0.0543], ["Ga", 0.6665, 0.1676, 0.0544], ["Ga", 0.8338, 0.5014, 0.0513], ["Ga", 0.0003, 0.8341, 0.0515], ["Ga", 0.9974, 0.3336, 0.0522], ["N", 0.0, 0.5, 0.0657], ["N", 0.1667, 0.8333, 0.0657], ["N", 0.0, 0.0, 0.0657], ["N", 0.1667, 0.3333, 0.0657], ["N", 0.3333, 0.6667, 0.0657], ["N", 0.3333, 0.1667, 0.0657], ["N", 0.5, 0.5, 0.0657], ["N", 0.6667, 0.8333, 0.0657], ["N", 0.5, 0.0, 0.0657], ["N", 0.6667, 0.3333, 0.0657], ["N", 0.8333, 0.6667, 0.0657], ["N", 0.8333, 0.1667, 0.0657], ["Ga", 0.0, 0.5, 0.1054], ["Ga", 0.1667, 0.8333, 0.1054], ["Ga", 0.0, 0.0, 0.1054], ["Ga", 0.1667, 0.3333, 0.1054], ["Ga", 0.3333, 0.6667, 0.1054], ["Ga", 0.3333, 0.1667, 0.1054], ["Ga", 0.5, 0.5, 0.1054], ["Ga", 0.6667, 0.8333, 0.1054], ["Ga", 0.5, 0.0, 0.1054], ["Ga", 0.6667, 0.3333, 0.1054], ["Ga", 0.8333, 0.6667, 0.1054], ["Ga", 0.8333, 0.1667, 0.1054], ["N", 0.1667, 0.6667, 0.1184], ["N", 0.3333, 1.0, 0.1184], ["N", 0.1667, 0.1667, 0.1184], ["N", 0.3333, 0.5, 0.1184], ["N", 0.5, 0.8333, 0.1184], ["N", 0.5, 0.3333, 0.1184], ["N", 0.6667, 0.6667, 0.1184], ["N", 0.8333, 1.0, 0.1184], ["N", 0.6667, 0.1667, 0.1184], ["N", 0.8333, 0.5, 0.1184], ["N", 0.0, 0.8333, 0.1184], ["N", 1.0, 0.3333, 0.1184], ["Ga", 0.1667, 0.6667, 0.1582], ["Ga", 0.3333, 1.0, 0.1582], ["Ga", 0.1667, 0.1667, 0.1582], ["Ga", 0.3333, 0.5, 0.1582], ["Ga", 0.5, 0.8333, 0.1582], ["Ga", 0.5, 0.3333, 0.1582], ["Ga", 0.6667, 0.6667, 0.1582], ["Ga", 0.8333, 1.0, 0.1582], ["Ga", 0.6667, 0.1667, 0.1582], ["Ga", 0.8333, 0.5, 0.1582], ["Ga", 0.0, 0.8333, 0.1582], ["Ga", 1.0, 0.3333, 0.1582], ["N", 0.0, 0.5, 0.1712], ["N", 0.1667, 0.8333, 0.1712], ["N", 0.0, 0.0, 0.1712], ["N", 0.1667, 0.3333, 0.1712], ["N", 0.3333, 0.6667, 0.1712], ["N", 0.3333, 0.1667, 0.1712], ["N", 0.5, 0.5, 0.1712], ["N", 0.6667, 0.8333, 0.1712], ["N", 0.5, 0.0, 0.1712], ["N", 0.6667, 0.3333, 0.1712], ["N", 0.8333, 0.6667, 0.1712], ["N", 0.8333, 0.1667, 0.1712], ["Ga", 0.0, 0.5, 0.2109], ["Ga", 0.1667, 0.8333, 0.2109], ["Ga", 0.0, 0.0, 0.2109], ["Ga", 0.1667, 0.3333, 0.2109], ["Ga", 0.3333, 0.6667, 0.2109], ["Ga", 0.3333, 0.1667, 0.2109], ["Ga", 0.5, 0.5, 0.2109], ["Ga", 0.6667, 0.8333, 0.2109], ["Ga", 0.5, 0.0, 0.2109], ["Ga", 0.6667, 0.3333, 0.2109], ["Ga", 0.8333, 0.6667, 0.2109], ["Ga", 0.8333, 0.1667, 0.2109], ["N", 0.1667, 0.6667, 0.2239], ["N", 0.3333, 1.0, 0.2239], ["N", 0.1667, 0.1667, 0.2239], ["N", 0.3333, 0.5, 0.2239], ["N", 0.5, 0.8333, 0.2239], ["N", 0.5, 0.3333, 0.2239], ["N", 0.6667, 0.6667, 0.2239], ["N", 0.8333, 1.0, 0.2239], ["N", 0.6667, 0.1667, 0.2239], ["N", 0.8333, 0.5, 0.2239], ["N", 0.0, 0.8333, 0.2239], ["N", 1.0, 0.3333, 0.2239], ["H", 0.3333, 1.0, 0.2446], ["H", 0.1667, 0.1667, 0.2446], ["H", 0.3333, 0.5, 0.2446], ["H", 0.5, 0.8333, 0.2446], ["H", 0.6667, 0.6667, 0.2446], ["H", 0.6667, 0.1667, 0.2446], ["H", 0.8333, 0.5, 0.2446], ["H", 0.0, 0.8333, 0.2446], ["H", 1.0, 0.3333, 0.2446], ["O", 0.4183, 0.6328, 0.8033], ["Pr", 0.1035, 0.1952, 0.6249], ["O", 0.3035, 0.383, 0.7672], ["Pr", 0.0097, 0.898, 0.9371], ["O", 0.6991, 0.3264, 0.6077], ["O", 0.9933, 0.619, 0.8068], ["O", 0.7429, 0.3409, 0.832], ["Pr", 0.3017, 0.3702, 0.8161], ["O", 0.6637, 0.8436, 0.6079], ["Sr", 0.8358, 0.1049, 0.9356], ["O", 0.5561, 0.4021, 0.6769], ["O", 0.2308, 0.6906, 0.7614], ["O", 0.5258, 0.9759, 0.7108], ["O", 0.7362, 0.9621, 0.6609], ["Pr", 0.8263, 0.8434, 0.6359], ["O", 0.4604, 0.1196, 0.8622], ["O", 0.6745, 0.0998, 0.7918], ["O", 0.6598, 0.1115, 0.9116], ["Pr", 0.627, 0.8766, 0.8058], ["Sr", 0.3624, 0.4284, 0.6967], ["O", 0.7928, 0.8802, 0.9196], ["O", 0.7592, 0.0178, 0.8438], ["O", 0.8129, 0.4581, 0.8932], ["Pr", 0.0751, 0.2282, 0.7545], ["O", 0.7416, 0.6058, 0.852], ["O", 0.1469, 0.4504, 0.8318], ["Pr", 0.323, 0.5666, 0.8717], ["O", 0.432, 0.4828, 0.609], ["Sr", 0.419, 0.2542, 0.7603], ["Pr", 0.5432, 0.7155, 0.9323], ["O", 0.3831, 0.3975, 0.8627], ["O", 0.1859, 0.3724, 0.658], ["O", 0.2932, 0.0673, 0.7946], ["O", 0.8346, 0.6837, 0.9607], ["O", 0.6228, 0.2771, 0.7306], ["O", 0.8375, 0.7841, 0.6997], ["Pr", 0.2248, 0.7092, 0.7011], ["Pr", 0.7042, 0.1216, 0.745], ["Pr", 0.507, 0.1336, 0.8161], ["O", 0.0367, 0.8759, 0.8486], ["O", 0.1346, 0.7767, 0.6072], ["Pr", 0.3927, 0.6139, 0.7559], ["O", 0.9017, 0.1655, 0.7185], ["Pr", 0.5938, 0.3717, 0.8694], ["O", 0.9698, 0.5465, 0.7115], ["O", 0.5304, 0.3256, 0.9156], ["O", 0.7971, 0.7937, 0.7981], ["Pr", 0.0568, 0.9591, 0.8038], ["Pr", 0.9607, 0.6207, 0.8631], ["O", 0.9317, 0.313, 0.7715], ["Pr", 0.7344, 0.5195, 0.7103], ["Pr", 0.326, 0.3178, 0.9271], ["O", 0.4981, 0.5156, 0.9582], ["Pr", 0.228, 0.9511, 0.8782], ["O", 0.3384, 0.1856, 0.9625], ["O", 0.0148, 0.9856, 0.751], ["O", 0.0418, 0.7544, 0.9051], ["O", 0.3792, 0.7264, 0.9624], ["Pr", 0.5335, 0.3525, 0.6318], ["O", 0.1941, 0.0833, 0.9102], ["O", 0.4477, 0.8958, 0.8276], ["Pr", 0.9942, 0.54, 0.7602], ["O", 0.0996, 0.4927, 0.6018], ["Pr", 0.072, 0.9837, 0.7016], ["O", 0.2957, 0.5246, 0.9165], ["Pr", 0.2589, 0.9649, 0.6355], ["O", 0.5153, 0.3597, 0.8053], ["O", 0.1736, 0.847, 0.9609], ["O", 0.9925, 0.9734, 0.6046], ["Sr", 0.7995, 0.8376, 0.8688], ["O", 0.4838, 0.1368, 0.6512], ["Pr", 0.4785, 0.1093, 0.9354], ["O", 0.9983, 0.0717, 0.9655], ["O", 0.2308, 0.9165, 0.6856], ["O", 0.5655, 0.6063, 0.7247], ["O", 0.5415, 0.7499, 0.885], ["O", 0.4636, 0.9742, 0.6084], ["Pr", 0.68, 0.1036, 0.6342], ["O", 0.9962, 0.5059, 0.9583], ["Pr", 0.7787, 0.4756, 0.9371], ["Pr", 0.2371, 0.6899, 0.8151], ["O", 0.2836, 0.1884, 0.7152], ["O", 0.8296, 0.3304, 0.6575], ["O", 0.3082, 0.1719, 0.6096], ["O", 0.0668, 0.1734, 0.8029], ["O", 0.6302, 0.866, 0.7544], ["Pr", 0.1933, 0.6901, 0.9312], ["O", 0.8852, 0.1749, 0.6067], ["O", 0.8001, 0.5819, 0.7569], ["O", 0.1934, 0.4769, 0.7209], ["O", 0.6666, 0.2786, 0.9647], ["O", 0.8066, 0.6344, 0.6117], ["Pr", 0.8941, 0.2541, 0.8193], ["O", 0.2065, 0.7036, 0.8633], ["O", 0.1246, 0.605, 0.6597], ["O", 0.6735, 0.9995, 0.9763], ["Pr", 0.7922, 0.7897, 0.7508], ["Pr", 0.6188, 0.8364, 0.6981], ["Pr", 0.937, 0.5201, 0.6285], ["O", 0.4052, 0.6828, 0.6778], ["Pr", 0.4572, 0.1382, 0.6968], ["O", 0.0724, 0.0296, 0.6553], ["Pr", 0.744, 0.5479, 0.8069], ["Pr", 0.996, 0.3606, 0.6897], ["O", 0.3685, 0.8989, 0.9092], ["Pr", 0.2978, 0.5845, 0.6365], ["Pr", 0.5596, 0.9713, 0.8749]]}, "definitions": "The barrier for holes is the channel's valence edge less the insulator's, and that for electrons is the insulator's conduction edge less the channel's. By our own rule, the glass's valence edge passes over one filled level for every 20 anions, which in oxides usually puts it 0.2 to 0.7 eV under the highest, and with nitrogen can put it further. Its conduction edge passes over up to as many empty levels that are spread over fewer than ten atoms.", "notes_on_the_results": {"caveats": ["Half or more of this design's stacks partly crystallised, so its mean barriers aren't those of a wholly amorphous insulator."]}, "run_times": ["r²SCAN and HSE06 on the channel's crystal in our DFT code (4 atoms): 11 s on 16 vCPUs (Intel Xeon).", "melt, quench and vibrations of the glass with PET-MAD, 6 runs (93 atoms): 1,177 to 1,280 s each on 4 vCPUs (Intel Xeon).", "r²SCAN relaxation of the glass in our DFT code, 6 runs (93 atoms): 318 to 1,012 s each on 16 vCPUs (AMD EPYC, Intel Xeon).", "levels of the glass in our DFT code, once with HSE06 and twice with dielectric-dependent PBE0, 6 runs (93 atoms): 207 to 689 s each on 16 vCPUs (AMD EPYC, Intel Xeon).", "melt and quench of the insulator on the channel with PET-MAD, 10 runs (275 atoms): 645 to 2,006 s each on 16 vCPUs (AMD EPYC, Intel Xeon).", "r²SCAN relaxation of the stack in our DFT code, 10 runs (365 atoms): 609 to 1,443 s each on 16 vCPUs (AMD EPYC, Intel Xeon)."]}